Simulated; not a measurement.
{"formula": "BaBi3Sb", "space_group": "P-1", "property": "relaxed structure and formation energy", "method": {"name": "r²SCAN+rVV10", "program": "dft", "known_error": "On compounds with a large volume per atom in our tests, it missed measured formation enthalpies by 0.06 eV per atom and volumes by 1.7% on average."}, "notes": ["DFT took every step of the relaxation. No distortion of lower symmetry was looked for, except any that an order of spins or orbitals brings, so the crystal may be unstable against one.", "The hull is built from a list of measured and predicted phases of these elements, in the same method. Most of those were relaxed by a learned potential and then loosely by DFT, which in a few left the potential's cell as it was.", "Without spin–orbit coupling, which lowers free atoms of Tl, Pb, Bi and Po, the cohesive energy is too high.", "The states at the Fermi level are averaged over about 0.1 eV.", "A label such as Bi1 counts that element's sites, in the structure's order.", "The formation energy is relative to bcc Ba, rhombohedral Bi and rhombohedral Sb.", "Our list of phases has no other structure of this formula, so none was compared."], "caution": "Some of these results are doubtful; see the notes after them.", "values": {"formation_energy_eV_per_atom": -0.421, "energy_above_hull_meV_per_atom": 97, "cohesive_energy_eV_per_atom": 2.95, "band_gap_eV": 0.0, "states_at_fermi_level_per_eV_per_atom": 0.37, "unenhanced_sommerfeld_coefficient_mJ_per_K2_per_mol_of_atoms": 0.87, "density_g_per_cm3": 8.42, "volume_Å3_per_atom": 34.94, "magnetic_order": "none", "formation_energy_with_spin_orbit_eV_per_atom": -0.43, "band_gap_with_spin_orbit_eV": 0.0, "states_at_fermi_level_with_spin_orbit_per_eV_per_atom": 0.43, "dimensions_of_bonding": 3, "is_polar": false, "nearest_neighbours_Å": {"Sb–Sb": 2.92, "Bi–Sb": 3.03, "Bi–Bi": 3.11, "Ba–Sb": 3.49}, "neighbours": {"Ba": "4 Sb at 3.49 to 3.89 Å and 9 Bi at 3.68 to 4.14 Å [1 more Bi at 4.85 Å]", "Bi1": "1 Sb at 3.03 Å, 7 Bi at 3.11 to 4.14 Å and 3 Ba (1 at 3.68, 1 at 4.04 and 1 at 4.14 Å) [1 more Sb at 3.95 Å]", "Bi2": "5 Bi at 3.13 to 3.68 Å, 1 Sb at 3.74 Å and 3 Ba (1 at 3.78, 1 at 3.88 and 1 at 3.98 Å)", "Bi3": "5 Bi (3 at 3.11 to 3.22 and 2 at 3.64 to 4.07 Å), 3 Sb (1 at 3.62, 1 at 4.10 and 1 at 4.13 Å) and 3 Ba (1 at 3.69, 1 at 3.75 and 1 at 4.13 Å) [1 more Ba at 4.85 Å]", "Sb": "1 Sb at 2.92 Å, 1 Bi at 3.03 Å (Sb–Sb–Bi 83°) and 4 Ba at 3.49 to 3.89 Å [2 more Bi at 3.62 to 3.74 Å]"}, "lowest_mixture_of_other_formulas": [{"formula": "BaBiSb", "space_group": "P2_1/m", "share_of_atoms": 0.6, "formation_energy_eV_per_atom": -0.864, "structure_is_by_analogy": true}, {"formula": "Bi", "share_of_atoms": 0.4}], "energy_above_that_mixture_meV_per_atom": 97, "lower_form_from_a_second_start": {"space_group": "P-1", "cell": {"a": 6.739, "b": 6.554, "c": 10.756, "alpha": 64.37, "beta": 61.06, "gamma": 64.08}, "sites": [["Ba", "2i", 0.1875, 0.2101, 0.1416], ["Bi", "2i", -0.0943, 0.3649, 0.6879], ["Bi", "2i", 0.3152, 0.9226, 0.5009], ["Bi", "2i", 0.4148, 0.4114, 0.7133], ["Sb", "2i", 0.2121, 0.8116, -0.016]]}}, "structure": {"cell": {"a": 6.499, "b": 6.554, "c": 8.763, "alpha": 76.51, "beta": 75.33, "gamma": 81.2}, "sites": [["Ba", "2i", 0.2449, 0.235, 0.1793], ["Bi", "2i", 0.0376, 0.3065, 0.653], ["Bi", "2i", 0.3254, 0.841, 0.5548], ["Bi", "2i", 0.4558, 0.3713, 0.7396], ["Sb", "2i", 0.1798, 0.8363, -0.0035]], "relaxed_in": "r²SCAN+rVV10", "before_relaxation": {"source": "a calculated one from the Alexandria database", "space_group": "P-1", "cell": {"a": 6.538, "b": 6.777, "c": 8.854, "alpha": 74.85, "beta": 76.45, "gamma": 78.04}, "sites": [["Ba", "2i", 0.247, 0.2364, 0.16], ["Bi", "2i", 0.0555, 0.3175, 0.6551], ["Bi", "2i", 0.3067, 0.8692, 0.5501], ["Bi", "2i", 0.4931, 0.3993, 0.7194], ["Sb", "2i", 0.1847, 0.824, 0.0019]]}}, "notes_on_the_results": {"notes": ["The values with spin–orbit coupling rest on a further run, with no atom moved. All the others leave it out. The coupling's change in the states at the Fermi level is only rough, above all near a band's edge, since its tetrahedra aren't corrected for the bands' curvature.", "Started from a learned potential's guess instead, DFT relaxes the crystal into another form, with space group P-1 and 35.89 Å³ per atom, which is 16 meV per atom lower, and which the energy above the hull doesn't count.", "Neighbours in that form: Ba has 4 Sb at 3.55 to 3.62 Å and 7 Bi at 3.60 to 3.90 Å. Bi1 has 1 Sb at 3.00 Å, 3 Bi (1 at 3.07, 1 at 3.45 and 1 at 3.57 Å) and 2 Ba at 3.60 and 3.64 Å. Bi2 has 4 Bi at 3.06 to 3.57 Å and 2 Ba at 3.75 and 3.84 Å. Bi3 has 3 Bi (1 at 3.07, 1 at 3.13 and 1 at 3.20 Å) and 3 Ba (1 at 3.67, 1 at 3.87 and 1 at 3.90 Å) [2 more Bi at 3.72 to 3.90 Å]. Sb has 1 Sb at 2.83 Å, 1 Bi at 3.00 Å (Sb–Sb–Bi 91°) and 4 Ba at 3.55 to 3.62 Å.", "The other values and the later notes are of the crystal, and not of that form.", "No moments survive from a start with parallel spins."]}, "run_times": {"relaxation_and_ground_state": ["The learned potential PET-MAD, first guess at the structure, which DFT may not use (10 atoms): 15 s on 4 vCPUs (AMD EPYC).", "r²SCAN+rVV10 single point, 7 runs (10 atoms): from 6 s (100 k-points, light settings) to 35 s (120 k-points, spin-polarised, light settings) on 16 vCPUs, summing to 2.2 min.", "r²SCAN+rVV10 relaxation, 4 runs (10 atoms): from 26 s (48 k-points, 4 steps) to 3.1 min (120 k-points, 20 steps) on 16 vCPUs (AMD EPYC), summing to 7.5 min.", "r²SCAN+rVV10 single point with band energies (10 atoms, 144 k-points, bands at 304 k-points): 27 s on 16 vCPUs (AMD EPYC).", "r²SCAN+rVV10 single point with density of states (10 atoms, 75 k-points, 600-point k-mesh for the density of states): 29 s on 16 vCPUs (AMD EPYC).", "r²SCAN+rVV10+SOC single point with density of states (10 atoms, 75 k-points, 600-point k-mesh for the density of states): 13 min on 16 vCPUs (Intel Xeon).", "Together these used 6.4 vCPU-hours."]}}